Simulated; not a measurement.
{"formula": "Ag3Mn3VS8", "space_group": "R-3m", "property": "magnetic moments under pressure", "method": {"name": "r²SCAN, from cells of slightly less and more volume with the shape and atoms relaxed, at 0 K", "program": "dft", "known_error": "In our tests of r²SCAN on three strongly magnetic metals, the net moment's fall with pressure was within 12% of the measured one in two of them, but three times too small in YFe₂, and in 29 crystals whose d ln m/d ln V was 1 or more, another meta-GGA found no magnetic order in half, and typically differed by a factor of two in the rest."}, "notes": ["The remaining notes are on the crystal's structure and ground state.", "Without a U, r²SCAN can turn an insulating sulfide or selenide with moments into a metal, as r²SCAN did GaV₄S₈ in our tests, though most such metals had no gap in HSE06 either.", "r²SCAN can give a metal moments that are too large, or that the real one lacks, and can choose the wrong order."], "caution": "Some of these results are doubtful; see the notes after them.", "values": {"log_moment_slope_with_log_volume": 0.34, "hydrostatic_bulk_modulus_GPa": 72.1}, "structure": {"cell": {"a": 7.053, "c": 19.017}, "sites": [["Ag", "9d", 0.5, 0, 0.5], ["Mn", "9e", 0.5, 0, 0], ["V", "3a", 0, 0, 0], ["S", "6c", 0, 0, 0.2599], ["S", "18h", 0.1653, 0.8347, 0.0704]], "relaxed_in": "r²SCAN", "starting_structure": "a calculated one from the Alexandria database"}, "ground_state": {"method": "r²SCAN", "program": "dft", "energy_above_hull_meV_per_atom": 33, "magnetic_order": "ferromagnetic"}, "notes_on_the_results": {"notes": ["With 2% less and more volume (steps of 0.02 in ln V), and the shape and atoms relaxed, in the same magnetic order, the pressure changes by +1.52 and −1.37 GPa, which is a bulk modulus of 72.1 GPa. Each 1% of volume changes a by 0.27% and c by 0.46%.", "The integral of the spin density's size, which is 1.03 μB per atom, changes by −0.69% when squeezed and by +0.67% when stretched, so d ln m/d ln V is 0.34. The net moment doesn't change.", "Its elastic constants didn't settle whether the structure is mechanically stable, and these results are for it with its symmetry kept.", "The remaining notes are on the crystal's structure and ground state.", "The V ions lie on a symmetry axis and, by a rough count from the net moment, may have their d level partly filled, and no run started from a Jahn–Teller distortion that alternates from ion to ion. So r²SCAN could have missed a gap that needs such a distortion, or an order of the orbitals or charges."]}, "run_times": {"this_property": ["r²SCAN relaxation in a fixed cell, 5 runs (15 atoms, 7×7×7 k-mesh, spin-polarised): from 59 s (1 step) to 2.6 min (5 steps) on 16 vCPUs (AMD EPYC), summing to 8.9 min."]}}